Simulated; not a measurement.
{"material": "amorphous SiO₂/largely crystalline HfO₂ with an oxide layer of 50% Ba and 50% Li", "family": "dipole layers between amorphous silica and largely crystalline hafnia", "design": {"dopant": "Li", "codopant": "Ba", "share": 50}, "added_cations_1e14_per_cm2": {"Ba": 3.63, "Li": 3.63}, "method": "Learned potentials made this structure. NEP89 quenched the two films, and PET-MAD relaxed them, and then, with every mass set to 25 u, melted the middle of the stack at 5000 K, held it at 3200 K for 4.5 ps, cooled it to 1400 K in 9 ps and then to 100 K, and relaxed it. r²SCAN at 500 eV (PAW, Γ point, dipole correction) then relaxed it for up to 12 steps, towards 0.12 eV/Å. Atoms tagged 0 stayed where the potentials put them, and those tagged 2 moved as one body. The undoped stacks' and crystalline oxides' values were calculated beforehand in the DFT code, with the same PAW files. A threshold shift is the vacuum step of a blank, which is the same stack with a layer of HfO₂, less this stack's.", "check_against_measurements": "This method missed its check: for six elements, differences between mean shifts were 0.32 V off, where 0.25 was allowed and predicting no change gives 0.44. That supports a large change's direction, and not its size. The other quantities are unchecked. No measured shift was compared for Ba. No measured shift was compared for Li.", "limits": "There is no silicon channel, gate metal or fixed charge, and the layer was put at the interface by hand. The potentials have no explicit long-range electrostatics. PET-MAD's energies favour large dipoles more than r²SCAN's do, so it probably exaggerates differences between layers. The slab's free faces can set its gap. The melt's height is fixed by an assumed volume for each oxide, which the added thickness mostly repeats.", "note": "This is one small glass. Its step scatters from glass to glass by 0.6 to 1.2 V, depending on the layer, so only the mean of many is a prediction. A state's shares are as the DFT code divides it among the atoms, and another division would give other shares.", "zero_of_the_shifts": "The blank only adds HfO₂ to HfO₂, which should shift nothing, yet its vacuum step lies 0.26 ± 0.05 V from that of the stack with no layer, for an unknown cause. So the zero of these shifts is unsure by about that much, and those from the blank were mostly more negative than the measured ones.", "threshold_shift_of_all_cells_V": {"mean": -1.158, "standard_error": 0.077, "cells": 126, "mean_from_the_stack_with_no_layer": -0.893}, "r2SCAN": {"vacuum_step_hafnia_less_silica_eV": -0.202, "slab_gap_eV": 3.974, "highest_filled_state_shares": {"Si": 0.0, "O": 0.92, "Hf": 0.05, "Li": 0.02, "Ba": 0.01}, "lowest_empty_state_shares": {"Si": 0.08, "O": 0.5, "Hf": 0.25, "Li": 0.02, "Ba": 0.16}, "threshold_shift_V": -1.63, "largest_force_left_eV_per_angstrom": 0.092, "dopants": {"Ba": {"effective_coordination_number": 5.27, "oxygen_bond_angstrom": 2.68, "share_of_its_oxygens_on_Si": 0.55, "share_of_its_oxygens_on_Hf": 0.55}, "Li": {"effective_coordination_number": 2.69, "oxygen_bond_angstrom": 1.896, "share_of_its_oxygens_on_Si": 0.75, "share_of_its_oxygens_on_Hf": 0.33}}, "Si_O_Si_bridges": 42, "oxygens_on_one_Si": 13, "O_O_bonds": 0}, "structure_from_the_learned_potentials": {"cell_angstrom": [10.5, 10.5, 29.0], "elements": "Si O O O O Si O Si O O O O O O O O Si O O O O Si Si O Si Si Si Si O O O O O O O O O Si O O O Si Si O O O Si O Si Si Si Si O O Si O O O O O O O Si Si O O Si Si O Si O O Hf O O O Hf O O Hf O Hf Hf Hf O O O Hf Hf Hf O O O O O O O O O O O Hf O Hf Hf O O O Hf Hf O Hf O Hf O O O O O Hf Hf O O O O O Hf O O O O Hf Hf O Hf O O O O O O O Hf Hf Li Li Ba O Ba O Ba O O O Li Ba O Li", "tags": "11111001100110100000000001110111011111111100100110011011011010110000000121211111112121121212121212212222112111111121222221222111221221112222122211111111111111", "positions_angstrom": [[1.263, 8.655, 12.829], [5.67, 4.104, 11.518], [8.803, 9.166, 10.524], [1.724, 7.586, 11.644], [4.115, 0.03, 10.592], [8.188, 0.898, 7.004], [1.486, 5.811, 5.355], [2.677, 0.29, 11.315], [9.827, 7.049, 12.114], [5.612, 6.841, 7.352], [10.018, 4.666, 8.614], [7.957, 3.202, 10.24], [9.421, 4.828, 13.511], [2.063, 1.444, 7.975], [7.893, 6.924, 13.9], [3.98, 1.221, 6.026], [5.26, 0.381, 6.597], [0.76, 6.857, 7.67], [5.217, 0.581, 8.198], [10.128, 4.132, 6.108], [8.543, 2.496, 7.331], [6.962, 6.324, 8.15], [1.515, 7.2, 6.264], [6.756, 0.891, 6.192], [4.861, 9.972, 9.306], [2.058, 5.996, 11.505], [9.359, 2.347, 10.598], [7.348, 9.908, 18.798], [9.312, 0.175, 6.03], [2.692, 1.759, 11.86], [7.764, 5.519, 11.626], [5.766, 8.325, 14.941], [3.102, 7.544, 6.478], [1.244, 8.1, 14.296], [3.662, 5.793, 11.749], [2.49, 9.783, 12.601], [6.262, 9.414, 9.927], [0.189, 3.922, 12.905], [1.57, 10.406, 10.174], [10.269, 1.686, 9.39], [6.514, 5.394, 9.402], [4.713, 4.928, 12.659], [1.259, 4.335, 6.069], [4.125, 8.691, 8.613], [1.576, 5.683, 9.964], [7.865, 5.227, 7.285], [2.407, 1.551, 6.345], [10.488, 9.623, 12.408], [8.741, 6.142, 12.74], [0.943, 5.465, 8.492], [9.067, 4.085, 7.364], [7.724, 9.17, 9.309], [4.143, 8.374, 17.895], [0.387, 9.993, 7.894], [8.968, 10.003, 11.958], [8.935, 1.114, 11.56], [1.448, 0.438, 5.649], [0.432, 2.804, 14.006], [5.512, 5.9, 13.735], [7.754, 7.709, 8.583], [10.262, 3.37, 11.435], [8.077, 10.421, 8.349], [7.019, 4.501, 10.662], [6.48, 6.885, 14.707], [0.643, 8.482, 5.712], [5.111, 9.277, 6.273], [0.287, 9.986, 6.271], [4.492, 8.036, 7.156], [2.027, 2.975, 5.611], [0.948, 0.635, 8.896], [1.867, 4.512, 7.572], [1.372, 5.008, 12.592], [8.485, 9.701, 22.106], [7.262, 2.629, 16.239], [4.605, 9.694, 23.592], [6.031, 2.57, 19.505], [10.091, 0.881, 19.474], [1.113, 4.334, 17.938], [5.169, 0.508, 14.857], [2.198, 2.655, 18.495], [9.312, 7.325, 17.708], [5.133, 8.071, 19.574], [0.651, 0.94, 23.203], [2.33, 9.724, 18.178], [7.37, 0.952, 21.823], [0.827, 6.124, 19.706], [2.965, 9.754, 16.158], [5.902, 0.947, 23.217], [7.599, 6.28, 18.146], [3.242, 6.185, 22.112], [6.05, 0.177, 17.809], [1.796, 9.687, 23.631], [8.762, 6.174, 19.965], [4.605, 6.189, 23.594], [8.877, 4.479, 17.918], [1.797, 6.185, 23.631], [8.687, 9.55, 19.878], [7.05, 6.201, 23.645], [1.8, 2.686, 23.63], [2.606, 6.165, 16.273], [4.655, 4.445, 21.629], [0.653, 7.938, 23.208], [4.651, 0.942, 21.631], [0.652, 4.438, 23.207], [2.366, 6.018, 18.183], [6.372, 4.51, 18.059], [4.608, 2.697, 23.586], [6.104, 6.312, 19.623], [7.577, 2.849, 18.136], [10.258, 7.826, 19.404], [1.421, 7.913, 17.996], [4.852, 0.95, 19.512], [3.652, 4.24, 18.067], [10.148, 4.444, 19.51], [9.898, 0.952, 21.619], [3.625, 6.228, 19.864], [9.902, 7.946, 21.624], [4.655, 7.937, 21.634], [9.855, 9.701, 23.577], [5.902, 4.447, 23.219], [8.488, 6.201, 22.112], [3.506, 9.747, 19.942], [7.373, 7.949, 21.826], [7.051, 2.699, 23.639], [7.048, 9.699, 23.636], [6.941, 8.352, 18.271], [4.994, 4.498, 19.547], [6.179, 9.884, 20.048], [2.124, 0.938, 21.815], [9.856, 6.196, 23.585], [8.788, 2.716, 19.915], [8.486, 2.702, 22.108], [3.241, 9.688, 22.114], [3.517, 2.655, 20.05], [4.98, 9.732, 16.282], [0.721, 9.694, 19.607], [9.9, 4.449, 21.623], [2.128, 7.936, 21.822], [7.372, 4.454, 21.828], [2.124, 4.437, 21.817], [0.763, 2.642, 19.866], [9.858, 2.697, 23.579], [5.904, 7.945, 23.221], [3.24, 2.689, 22.109], [4.279, 2.615, 11.862], [2.6, 7.914, 15.57], [0.045, 6.234, 15.652], [7.886, 9.906, 13.099], [5.074, 4.088, 15.862], [4.108, 3.694, 13.458], [2.64, 1.347, 14.42], [3.562, 1.124, 17.952], [1.0, 1.026, 17.874], [8.387, 0.714, 18.224], [6.128, 9.783, 13.656], [8.639, 1.469, 14.687], [6.783, 6.21, 16.139], [10.347, 7.88, 10.64]]}, "structure_after_r2SCAN": {"cell_angstrom": [10.5, 10.5, 29.0], "elements": "Si O O O O Si O Si O O O O O O O O Si O O O O Si Si O Si Si Si Si O O O O O O O O O Si O O O Si Si O O O Si O Si Si Si Si O O Si O O O O O O O Si Si O O Si Si O Si O O Hf O O O Hf O O Hf O Hf Hf Hf O O O Hf Hf Hf O O O O O O O O O O O Hf O Hf Hf O O O Hf Hf O Hf O Hf O O O O O Hf Hf O O O O O Hf O O O O Hf Hf O Hf O O O O O O O Hf Hf Li Li Ba O Ba O Ba O O O Li Ba O Li", "tags": "11111001100110100000000001110111011111111100100110011011011010110000000121211111112121121212121212212222112111111121222221222111221221112222122211111111111111", "positions_angstrom": [[1.343, 8.686, 12.807], [5.724, 4.106, 11.483], [8.809, 9.166, 10.513], [1.867, 7.63, 11.642], [4.115, 0.044, 10.581], [8.188, 0.898, 7.004], [1.486, 5.811, 5.355], [2.689, 0.333, 11.307], [9.982, 6.958, 11.833], [5.612, 6.841, 7.352], [10.018, 4.666, 8.614], [7.992, 3.197, 10.185], [9.487, 4.849, 13.374], [2.063, 1.444, 7.975], [8.033, 7.03, 13.646], [3.98, 1.221, 6.026], [5.26, 0.381, 6.597], [0.76, 6.857, 7.67], [5.217, 0.581, 8.198], [10.128, 4.132, 6.108], [8.543, 2.496, 7.331], [6.962, 6.324, 8.15], [1.515, 7.2, 6.264], [6.756, 0.891, 6.192], [4.861, 9.972, 9.306], [2.1, 6.022, 11.48], [9.389, 2.354, 10.552], [7.783, 9.824, 18.523], [9.312, 0.175, 6.03], [2.697, 1.819, 11.803], [7.833, 5.54, 11.494], [5.971, 8.394, 14.757], [3.102, 7.544, 6.478], [1.246, 8.117, 14.263], [3.716, 5.812, 11.687], [2.52, 9.861, 12.616], [6.261, 9.416, 9.926], [0.242, 3.902, 12.833], [1.576, 10.414, 10.174], [10.276, 1.698, 9.324], [6.487, 5.368, 9.361], [4.778, 4.981, 12.605], [1.259, 4.335, 6.069], [4.125, 8.691, 8.613], [1.614, 5.712, 9.938], [7.865, 5.227, 7.285], [2.407, 1.551, 6.345], [10.546, 9.598, 12.337], [8.87, 6.158, 12.557], [0.943, 5.465, 8.492], [9.067, 4.085, 7.364], [7.724, 9.169, 9.31], [4.549, 8.37, 17.617], [0.387, 9.993, 7.894], [9.03, 10.027, 11.921], [8.989, 1.108, 11.484], [1.448, 0.438, 5.649], [0.524, 2.823, 13.965], [5.665, 5.928, 13.618], [7.754, 7.709, 8.583], [10.341, 3.352, 11.361], [8.077, 10.421, 8.349], [7.053, 4.495, 10.609], [6.668, 6.942, 14.527], [0.643, 8.482, 5.712], [5.111, 9.277, 6.273], [0.287, 9.986, 6.271], [4.492, 8.036, 7.156], [2.027, 2.975, 5.611], [0.948, 0.635, 8.896], [1.867, 4.512, 7.572], [1.444, 4.999, 12.557], [8.946, 9.625, 21.81], [7.868, 2.474, 15.985], [5.066, 9.618, 23.296], [6.483, 2.49, 19.206], [10.539, 0.812, 19.196], [1.559, 4.235, 17.628], [5.337, 0.669, 14.685], [2.654, 2.577, 18.189], [9.735, 7.272, 17.427], [5.561, 7.988, 19.279], [1.112, 0.863, 22.907], [2.717, 9.642, 17.947], [7.831, 0.876, 21.526], [1.282, 6.03, 19.398], [3.2, 9.717, 15.91], [6.363, 0.871, 22.92], [8.016, 6.222, 17.858], [3.704, 6.109, 21.816], [6.499, 0.101, 17.534], [2.257, 9.611, 23.334], [9.219, 6.104, 19.673], [5.066, 6.112, 23.297], [9.342, 4.428, 17.63], [2.258, 6.108, 23.334], [9.122, 9.484, 19.597], [7.511, 6.124, 23.348], [2.261, 2.609, 23.333], [2.911, 6.141, 15.968], [5.116, 4.368, 21.332], [1.114, 7.861, 22.911], [5.112, 0.866, 21.335], [1.113, 4.361, 22.91], [2.805, 5.93, 17.865], [6.84, 4.414, 17.756], [5.069, 2.62, 23.289], [6.542, 6.223, 19.322], [8.057, 2.795, 17.884], [10.693, 7.741, 19.126], [1.853, 7.838, 17.769], [5.306, 0.868, 19.23], [4.116, 4.154, 17.717], [10.616, 4.371, 19.224], [10.359, 0.875, 21.323], [4.086, 6.162, 19.54], [10.363, 7.87, 21.327], [5.116, 7.86, 21.338], [10.316, 9.624, 23.281], [6.363, 4.371, 22.922], [8.949, 6.124, 21.815], [3.948, 9.687, 19.669], [7.834, 7.872, 21.53], [7.512, 2.622, 23.342], [7.509, 9.622, 23.339], [7.38, 8.27, 18.024], [5.433, 4.416, 19.227], [6.621, 9.812, 19.776], [2.585, 0.861, 21.519], [10.317, 6.119, 23.288], [9.255, 2.626, 19.612], [8.947, 2.625, 21.811], [3.702, 9.612, 21.817], [3.974, 2.581, 19.734], [5.21, 9.82, 16.059], [1.147, 9.635, 19.355], [10.361, 4.373, 21.326], [2.59, 7.859, 21.526], [7.834, 4.378, 21.531], [2.586, 4.36, 21.52], [1.235, 2.564, 19.572], [10.319, 2.621, 23.283], [6.365, 7.868, 22.924], [3.702, 2.612, 21.812], [4.252, 2.729, 11.742], [2.744, 7.919, 15.395], [0.372, 5.939, 15.467], [8.033, 9.942, 13.132], [5.716, 3.77, 15.512], [4.171, 3.742, 13.401], [2.817, 1.492, 14.396], [4.025, 1.012, 17.628], [1.408, 0.964, 17.565], [8.852, 0.603, 17.911], [6.256, 9.943, 13.486], [9.298, 0.865, 14.983], [7.073, 6.228, 15.914], [10.507, 8.032, 10.538]]}, "run_times": ["melt and quench of 2 cells with the learned potential PET-MAD, 64 runs (158 atoms): 1,966 to 4,964 s each on 4 vCPUs (AMD EPYC, Intel Xeon).", "r²SCAN relaxation, 126 runs (158 atoms): 101 to 1,729 s each on 16 vCPUs (AMD EPYC, Intel Xeon).", "HSE06 single point, 4 runs (158 atoms): 410 to 620 s each on 16 vCPUs (AMD EPYC)."]}